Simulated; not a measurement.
{"series": "Responses to fields and strains: Fluorite oxides with 4 Gd on cation sites and 4 F on anion sites, in a cell of 32 formula units, stress-free", "what_changes": "the host", "about": "These values are gathered from the members' own records, and the series may have further members that aren't given here. A pair of members is compared in the methods that have both. The methods disagree on it if two put it in opposite orders, each by more than any stated margin, and it's otherwise too close to tell if one is within that margin. Signs are counted likewise. A percentage is null where the mean size is within the margin. Agreement between methods doesn't show that they're right.", "quantities": [{"quantity": "the polar phase's mean static permittivity", "methods_and_checks": ["DFT, for one domain at 0 K, from structures that the learned potential PET-MAD proposed. Each functional has its own relaxations. Against measurements, the static permittivity of stress-free cells in r²SCAN+rVV10 had errors of −31 to +145% (8 values) in HfO2 and its alloys and −11 to +27% (6 values) in ZrO2 and its alloys."], "members": [{"member": "Hf0.5Zr0.5O2", "r²SCAN+rVV10": 22.2, "r²SCAN": 22.9, "PBEsol": 23.4, "LDA": 22.0, "HSE06": 22.2}, {"member": "HfO2", "r²SCAN+rVV10": 20.6, "r²SCAN": 21.2, "PBEsol": 21.8, "LDA": 20.7, "HSE06": 20.5}, {"member": "ZrO2", "r²SCAN+rVV10": 24.3, "r²SCAN": 25.1, "PBEsol": 25.6, "LDA": 23.8, "HSE06": 24.3}], "agreement": {"margin": 0.2, "all methods": {"on_each_member's_sign": {"agree": 3, "disagree": 0}, "on_each_pair's_order": {"agree": 3, "disagree": 0}}, "r²SCAN against r²SCAN+rVV10": {"on_each_member's_sign": {"agree": 3, "disagree": 0}, "on_each_pair's_order": {"agree": 3, "disagree": 0}, "mean_difference": 0.7, "mean_absolute_difference_as_percent_of_the_mean_size": 3.1, "mean_absolute_difference_in_changes_between_members_as_percent_of_their_mean_size": 5.4}, "PBEsol against r²SCAN+rVV10": {"on_each_member's_sign": {"agree": 3, "disagree": 0}, "on_each_pair's_order": {"agree": 3, "disagree": 0}, "mean_difference": 1.23, "mean_absolute_difference_as_percent_of_the_mean_size": 5.5, "mean_absolute_difference_in_changes_between_members_as_percent_of_their_mean_size": 2.7}, "LDA against r²SCAN+rVV10": {"on_each_member's_sign": {"agree": 3, "disagree": 0}, "on_each_pair's_order": {"agree": 3, "disagree": 0}, "mean_difference": -0.2, "mean_absolute_difference_as_percent_of_the_mean_size": 1.2, "mean_absolute_difference_in_changes_between_members_as_percent_of_their_mean_size": 16.2}, "HSE06 against r²SCAN+rVV10": {"on_each_member's_sign": {"agree": 3, "disagree": 0}, "on_each_pair's_order": {"agree": 3, "disagree": 0}, "mean_difference": -0.0333, "mean_absolute_difference_as_percent_of_the_mean_size": 0.1, "mean_absolute_difference_in_changes_between_members_as_percent_of_their_mean_size": 2.7}}}, {"quantity": "the polar phase's e33, in C/m²", "methods_and_checks": ["DFT, for one domain at 0 K, from structures that the learned potential PET-MAD proposed. Each functional has its own relaxations. Signs are for an axis along the polarisation, as counted from the fluorite structure. This quantity wasn't checked against measurements in HfO2 or ZrO2."], "members": [{"member": "Hf0.5Zr0.5O2", "r²SCAN+rVV10": -1.43, "r²SCAN": -1.27, "PBEsol": -1.3, "LDA": -1.48, "HSE06": -1.22}, {"member": "HfO2", "r²SCAN+rVV10": -1.24, "r²SCAN": -1.09, "PBEsol": -1.15, "LDA": -1.3, "HSE06": -1.07}, {"member": "ZrO2", "r²SCAN+rVV10": -1.43, "r²SCAN": -1.26, "PBEsol": -1.31, "LDA": -1.5, "HSE06": -1.19}], "agreement": {"margin": 0.015, "all methods": {"on_each_member's_sign": {"agree": 3, "disagree": 0}, "on_each_pair's_order": {"agree": 2, "disagree": 1}}, "r²SCAN against r²SCAN+rVV10": {"on_each_member's_sign": {"agree": 3, "disagree": 0}, "on_each_pair's_order": {"agree": 2, "disagree": 0, "too_close_to_tell": 1}, "mean_difference": 0.16, "mean_absolute_difference_as_percent_of_the_mean_size": 11.7, "mean_absolute_difference_in_changes_between_members_as_percent_of_their_mean_size": 10.5}, "PBEsol against r²SCAN+rVV10": {"on_each_member's_sign": {"agree": 3, "disagree": 0}, "on_each_pair's_order": {"agree": 2, "disagree": 0, "too_close_to_tell": 1}, "mean_difference": 0.113, "mean_absolute_difference_as_percent_of_the_mean_size": 8.3, "mean_absolute_difference_in_changes_between_members_as_percent_of_their_mean_size": 21.1}, "LDA against r²SCAN+rVV10": {"on_each_member's_sign": {"agree": 3, "disagree": 0}, "on_each_pair's_order": {"agree": 2, "disagree": 0, "too_close_to_tell": 1}, "mean_difference": -0.06, "mean_absolute_difference_as_percent_of_the_mean_size": 4.4, "mean_absolute_difference_in_changes_between_members_as_percent_of_their_mean_size": 10.5}, "HSE06 against r²SCAN+rVV10": {"on_each_member's_sign": {"agree": 3, "disagree": 0}, "on_each_pair's_order": {"agree": 2, "disagree": 0, "too_close_to_tell": 1}, "mean_difference": 0.207, "mean_absolute_difference_as_percent_of_the_mean_size": 15.1, "mean_absolute_difference_in_changes_between_members_as_percent_of_their_mean_size": 36.8}}}, {"quantity": "the polar phase's d33 with its plane clamped, in pm/V", "methods_and_checks": ["DFT, for one domain at 0 K, from structures that the learned potential PET-MAD proposed. Each functional has its own relaxations. Signs are for an axis along the polarisation, as counted from the fluorite structure. This quantity wasn't checked against measurements in HfO2 or ZrO2."], "members": [{"member": "Hf0.5Zr0.5O2", "r²SCAN+rVV10": -3.99, "r²SCAN": -3.52, "PBEsol": -3.73, "LDA": -4.09, "HSE06": -3.3}, {"member": "HfO2", "r²SCAN+rVV10": -3.31, "r²SCAN": -2.9, "PBEsol": -3.18, "LDA": -3.44, "HSE06": -2.79}, {"member": "ZrO2", "r²SCAN+rVV10": -4.05, "r²SCAN": -3.55, "PBEsol": -3.82, "LDA": -4.19, "HSE06": -3.25}], "agreement": {"margin": 0.05, "all methods": {"on_each_member's_sign": {"agree": 3, "disagree": 0}, "on_each_pair's_order": {"agree": 2, "disagree": 0, "too_close_to_tell": 1}}, "r²SCAN against r²SCAN+rVV10": {"on_each_member's_sign": {"agree": 3, "disagree": 0}, "on_each_pair's_order": {"agree": 2, "disagree": 0, "too_close_to_tell": 1}, "mean_difference": 0.46, "mean_absolute_difference_as_percent_of_the_mean_size": 12.2, "mean_absolute_difference_in_changes_between_members_as_percent_of_their_mean_size": 12.2}, "PBEsol against r²SCAN+rVV10": {"on_each_member's_sign": {"agree": 3, "disagree": 0}, "on_each_pair's_order": {"agree": 3, "disagree": 0}, "mean_difference": 0.207, "mean_absolute_difference_as_percent_of_the_mean_size": 5.5, "mean_absolute_difference_in_changes_between_members_as_percent_of_their_mean_size": 17.6}, "LDA against r²SCAN+rVV10": {"on_each_member's_sign": {"agree": 3, "disagree": 0}, "on_each_pair's_order": {"agree": 3, "disagree": 0}, "mean_difference": -0.123, "mean_absolute_difference_as_percent_of_the_mean_size": 3.3, "mean_absolute_difference_in_changes_between_members_as_percent_of_their_mean_size": 5.4}, "HSE06 against r²SCAN+rVV10": {"on_each_member's_sign": {"agree": 3, "disagree": 0}, "on_each_pair's_order": {"agree": 2, "disagree": 0, "too_close_to_tell": 1}, "mean_difference": 0.67, "mean_absolute_difference_as_percent_of_the_mean_size": 17.7, "mean_absolute_difference_in_changes_between_members_as_percent_of_their_mean_size": 37.8}}}, {"quantity": "the tetragonal phase's mean static permittivity", "methods_and_checks": ["DFT, for one domain at 0 K, from structures that the learned potential PET-MAD proposed. Each functional has its own relaxations. Against measurements, the static permittivity of stress-free cells in r²SCAN+rVV10 had errors of −31 to +145% (8 values) in HfO2 and its alloys and −11 to +27% (6 values) in ZrO2 and its alloys."], "members": [{"member": "Hf0.5Zr0.5O2", "note": "In r²SCAN, PBEsol and HSE06 the tetragonal cell has distorted with the cell's own period, and only 71 to 79% of the Hf and Zr that could have eight bonds keep them. That can halve its permittivity.", "r²SCAN+rVV10": 38.1, "r²SCAN": 43.6, "PBEsol": 41.7, "LDA": 35.8, "HSE06": 44.4}, {"member": "HfO2", "note": "In every method the tetragonal cell has distorted with the cell's own period, and only 39 to 46% of the Hf and Zr that could have eight bonds keep them. That can halve its permittivity.", "r²SCAN+rVV10": 35.4, "r²SCAN": 35.4, "PBEsol": 39.3, "LDA": 46.3, "HSE06": 34.6}, {"member": "ZrO2", "note": "In r²SCAN, PBEsol and HSE06 the tetragonal cell has distorted with the cell's own period, and only 75 to 79% of the Hf and Zr that could have eight bonds keep them. That can halve its permittivity.", "r²SCAN+rVV10": 39.4, "r²SCAN": 43.6, "PBEsol": 42.1, "LDA": 36.3, "HSE06": 42.0}], "agreement": {"margin": 0.4, "all methods": {"on_each_member's_sign": {"agree": 3, "disagree": 0}, "on_each_pair's_order": {"agree": 0, "disagree": 3}}, "r²SCAN against r²SCAN+rVV10": {"on_each_member's_sign": {"agree": 3, "disagree": 0}, "on_each_pair's_order": {"agree": 2, "disagree": 0, "too_close_to_tell": 1}, "mean_difference": 3.23, "mean_absolute_difference_as_percent_of_the_mean_size": 8.6, "mean_absolute_difference_in_changes_between_members_as_percent_of_their_mean_size": 137.5}, "PBEsol against r²SCAN+rVV10": {"on_each_member's_sign": {"agree": 3, "disagree": 0}, "on_each_pair's_order": {"agree": 2, "disagree": 0, "too_close_to_tell": 1}, "mean_difference": 3.4, "mean_absolute_difference_as_percent_of_the_mean_size": 9.0, "mean_absolute_difference_in_changes_between_members_as_percent_of_their_mean_size": 30.0}, "LDA against r²SCAN+rVV10": {"on_each_member's_sign": {"agree": 3, "disagree": 0}, "on_each_pair's_order": {"agree": 1, "disagree": 2}, "mean_difference": 1.83, "mean_absolute_difference_as_percent_of_the_mean_size": 14.4, "mean_absolute_difference_in_changes_between_members_as_percent_of_their_mean_size": 350.0}, "HSE06 against r²SCAN+rVV10": {"on_each_member's_sign": {"agree": 3, "disagree": 0}, "on_each_pair's_order": {"agree": 2, "disagree": 1}, "mean_difference": 2.7, "mean_absolute_difference_as_percent_of_the_mean_size": 8.6, "mean_absolute_difference_in_changes_between_members_as_percent_of_their_mean_size": 177.5}}}, {"quantity": "the monoclinic phase's mean static permittivity", "methods_and_checks": ["DFT, for one domain at 0 K, from structures that the learned potential PET-MAD proposed. Each functional has its own relaxations. Against measurements, the static permittivity of stress-free cells in r²SCAN+rVV10 had errors of −31 to +145% (8 values) in HfO2 and its alloys and −11 to +27% (6 values) in ZrO2 and its alloys."], "members": [{"member": "Hf0.5Zr0.5O2", "r²SCAN+rVV10": 17.9, "r²SCAN": 18.3, "PBEsol": 18.7, "LDA": 17.7, "HSE06": 17.7}, {"member": "HfO2", "r²SCAN+rVV10": 16.8, "r²SCAN": 17.2, "PBEsol": 17.7, "LDA": 16.8, "HSE06": 16.6}, {"member": "ZrO2", "r²SCAN+rVV10": 18.9, "r²SCAN": 19.4, "PBEsol": 19.8, "LDA": 18.6, "HSE06": 18.8}], "agreement": {"margin": 0.2, "all methods": {"on_each_member's_sign": {"agree": 3, "disagree": 0}, "on_each_pair's_order": {"agree": 3, "disagree": 0}}, "r²SCAN against r²SCAN+rVV10": {"on_each_member's_sign": {"agree": 3, "disagree": 0}, "on_each_pair's_order": {"agree": 3, "disagree": 0}, "mean_difference": 0.433, "mean_absolute_difference_as_percent_of_the_mean_size": 2.4, "mean_absolute_difference_in_changes_between_members_as_percent_of_their_mean_size": 4.8}, "PBEsol against r²SCAN+rVV10": {"on_each_member's_sign": {"agree": 3, "disagree": 0}, "on_each_pair's_order": {"agree": 3, "disagree": 0}, "mean_difference": 0.867, "mean_absolute_difference_as_percent_of_the_mean_size": 4.9, "mean_absolute_difference_in_changes_between_members_as_percent_of_their_mean_size": 4.8}, "LDA against r²SCAN+rVV10": {"on_each_member's_sign": {"agree": 3, "disagree": 0}, "on_each_pair's_order": {"agree": 3, "disagree": 0}, "mean_difference": -0.167, "mean_absolute_difference_as_percent_of_the_mean_size": 0.9, "mean_absolute_difference_in_changes_between_members_as_percent_of_their_mean_size": 14.3}, "HSE06 against r²SCAN+rVV10": {"on_each_member's_sign": {"agree": 3, "disagree": 0}, "on_each_pair's_order": {"agree": 3, "disagree": 0}, "mean_difference": -0.167, "mean_absolute_difference_as_percent_of_the_mean_size": 0.9, "mean_absolute_difference_in_changes_between_members_as_percent_of_their_mean_size": 4.8}}}]}